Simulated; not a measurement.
{"formula": "Pt2TeSe3", "space_group": "C2/m", "property": "Seebeck coefficient against doping and temperature", "of": {"carriers": "holes"}, "method": {"name": "Boltzmann equation at a constant relaxation time, on HSE06's bands with spin–orbit coupling, as our own script fitted them to its levels and r²SCAN's", "program": "The DFT code and BoltzTraP2 26.3.1", "known_error": "In our tests on five undoped semimetals at 300 K, it had the wrong sign in two, and missed the measured coefficients by 8 to 79 μV/K, while it gave another, Fe₂VAl, a false gap of about 1 eV. In later tests with the DFT code on ScAs and WSi₂, whose bands overlap by over 1 eV, it had the right signs, and missed their small coefficients by up to 7 μV/K. In our tests on 16 doped crystals with gaps under 1 eV in r²SCAN, it missed 66 measured coefficients by 20 μV/K in the median, and nine in ten by under 70. Our checks add no k-points between the lines that a note describes, so a value can occasionally be off by several times what they show, above all where many bands cross near an edge, as in a supercell."}, "notes": ["The undoped values hang on the gap, and the coefficient above all on the assumption that electrons and holes have the same relaxation time.", "Each mass is that of one parabolic band with as many holes and the same conductivity or Seebeck coefficient. Those are of the holes alone, and count the undoped crystal's own among them.", "The values without an axis are for grains of all orientations side by side. In so low a symmetry the axes are the conductivity's principal ones, which are found anew at each doping and temperature.", "While one sign of carrier conducts, the coefficient depends on how the relaxation time changes with energy, and not on its length. The second set of values has scattering in proportion to the density of states, which in doped crystals missed measurements by more, nearly always falling short, and sometimes had the wrong sign.", "The highest power factor is sought among the dopings of 10¹⁷ to 10²¹ per cm³ that give the coefficient the carriers' own sign, and leave the Fermi level within 0.5 eV of the gap.", "Doping only moves the Fermi level in the static crystal's bands, which is crude at 10²¹ per cm³. Phonon drag and polarons are left out, and whether the crystal can be so doped or so heated isn't calculated.", "The remaining notes are on the crystal's structure and ground state.", "Without spin–orbit coupling, a narrow gap in r²SCAN+rVV10 of a compound of Sb, Te, Hg or Tl can be too wide as well as too narrow."], "caution": "Some of these results are doubtful; see the notes after them.", "structure": {"cell": {"a": 15.853, "b": 3.764, "c": 13, "beta": 131.43}, "sites": [["Pt", "4i", 0.2456, 0, 0.1201], ["Pt", "4i", 0.253, 0, 0.6249], ["Te", "4i", 0.1233, 0, 0.1916], ["Se", "4i", 0.1472, 0, 0.7079], ["Se", "4i", 0.362, 0, 0.5468], ["Se", "4i", 0.3615, 0, 0.0506]], "relaxed_in": "r²SCAN+rVV10", "starting_structure": "a calculated one from the Alexandria database"}, "values": {"net_doping_per_cm3": [1e+18, 1e+19, 1e+20, 1e+21], "seebeck_coefficient_microvolt_per_K": {"300 K": [524, 361, 168, 25], "600 K": [-84, 159, 226, 51], "900 K": [-106, -60, 184, 76]}, "seebeck_coefficient_with_scattering_by_density_of_states_microvolt_per_K": {"300 K": [468, 343, 152, 16], "600 K": [-159, 57, 205, 35], "900 K": [-106, -74, 150, 52]}, "seebeck_coefficient_by_axis_microvolt_per_K": {"best conducting": {"300 K": [534, 345, 149, 18], "600 K": [-200, 276, 207, 78], "900 K": [-150, -109, 197, 107]}, "second": {"300 K": [522, 371, 181, 42], "600 K": [null, 47, 228, 38], "900 K": [-111, -46, 190, 58]}, "third": {"300 K": [498, 399, 202, 6], "600 K": [60, 120, 260, 21], "900 K": [-29, -6, 160, 42]}}, "conductivity_over_relaxation_time_1e18_per_ohm_m_s": {"300 K": [0.034, 0.33, 3.3, 29], "600 K": [0.51, 0.56, 3.3, 28], "900 K": [2.3, 2.3, 3.6, 26]}, "conductivity_over_relaxation_time_by_axis_1e18_per_ohm_m_s": {"best conducting": {"300 K": [0.058, 0.56, 5.3, 35], "600 K": [0.61, 0.67, 4.5, 34], "900 K": [2.8, 2.7, 4.4, 34]}, "second": {"300 K": [0.025, 0.24, 2.5, 35], "600 K": [0.49, 0.53, 2.6, 32], "900 K": [2.4, 2.4, 3.6, 29]}, "third": {"300 K": [0.02, 0.18, 2.1, 18], "600 K": [0.43, 0.48, 2.6, 17], "900 K": [1.8, 1.8, 2.9, 15]}}, "undoped_seebeck_coefficient_microvolt_per_K": {"300 K": -160, "600 K": -114, "900 K": -110}, "undoped_seebeck_coefficient_with_scattering_by_density_of_states_microvolt_per_K": {"300 K": -363, "600 K": -179, "900 K": -110}, "undoped_seebeck_coefficient_by_axis_microvolt_per_K": {"best conducting": {"300 K": -437, "600 K": -222, "900 K": -154}, "second": {"300 K": -222, "600 K": -125, "900 K": -117}, "third": {"300 K": 294, "600 K": 61, "900 K": -33}}, "undoped_conductivity_over_relaxation_time_1e18_per_ohm_m_s": {"300 K": 0.011, "600 K": 0.52, "900 K": 2.4}, "undoped_conductivity_over_relaxation_time_by_axis_1e18_per_ohm_m_s": {"best conducting": {"300 K": 0.013, "600 K": 0.64, "900 K": 2.8}, "second": {"300 K": 0.0098, "600 K": 0.5, "900 K": 2.4}, "third": {"300 K": 0.0095, "600 K": 0.42, "900 K": 1.8}}, "undoped_carriers_of_each_sign_per_cm3": {"300 K": 1.2e+17, "600 K": 5.8e+18, "900 K": 2.7e+19}, "fermi_level_below_the_valence_band_top_eV": {"300 K": [-0.11, -0.05, 0.03, 0.25], "600 K": [-0.17, -0.13, -0.01, 0.24], "900 K": [-0.17, -0.16, -0.06, 0.23]}, "conductivity_mass_in_electron_masses": {"300 K": [0.85, 0.85, 0.85, 0.96], "600 K": [0.87, 0.87, 0.87, 1.0], "900 K": [0.91, 0.91, 0.92, 1.1]}, "seebeck_mass_in_electron_masses": {"300 K": [1.7, 1.7, 1.6, 0.84], "600 K": [1.4, 1.4, 1.3, 0.85], "900 K": [1.2, 1.2, 1.2, 0.88]}, "highest_power_factor_over_relaxation_time_1e10_W_per_m_K2_s": {"300 K": 9.4, "600 K": 19, "900 K": 25}, "doping_at_that_power_factor_per_cm3": {"300 K": 1e+20, "600 K": 2e+20, "900 K": 4e+20}, "seebeck_coefficient_at_that_power_factor_microvolt_per_K": {"300 K": 156, "600 K": 163, "900 K": 152}, "gap_of_these_bands_eV": 0.3}, "ground_state": {"method": "r²SCAN+rVV10", "program": "dft", "energy_above_hull_meV_per_atom": 34, "magnetic_order": "none"}, "notes_on_the_results": {"notes": ["The bands are r²SCAN's, corrected by a fit to HSE06's own levels at 53 k-points. Near the edges the fit misses a point that is left out of it by about 4 meV, on average.", "The bands have a gap of 0.30 eV, against a gap of 0.09 eV in r²SCAN with spin–orbit coupling. HSE06 was made self-consistent on a thin k-mesh, which can widen a narrow gap by about 0.05 eV.", "Within 0.3 eV of their top, the valence bands have maxima at a point near k = (0.24, 0, −0.31) (2 valleys). Here k is in the reciprocal axes of the conventional cell. Valleys with a barrier of under 15 meV between them count as one. Where two bands cross, the interpolation can make the crossing look like a valley.", "The sums count the calculated bands' states within 1.2 eV of the band edges, with BoltzTraP2's limit on the Fermi function's argument (fd._FD_XMAX) set to 60. For the second set, our script finds the mean squared velocity at each energy in bins of 0.005 meV, on up to eight randomly shifted k-meshes.", "BoltzTraP2 interpolated the bands from 1,192 k-points that symmetry leaves distinct, and misses further points near the edges by about 1 meV. The crystal's lattice planes lie up to 9.7 Å apart, so each k-point near a band edge was put on a line of 12 across the zone, at right angles to those planes. As a check, the sums were repeated with lines of half as many, and with a Fourier series that is smoother from one line to the next, each time with other random shifts. That changes the given tables of Seebeck coefficients and conductivities by 4% or less, with a coefficient's size taken as at least 86 μV/K and at most 500. Any that it changes by over 5%, or doesn't give, is null, as is an axis's coefficient wherever its conductivity is. So is any mass or power factor that rests on one, or itself changes by over 10%, or whose best doping isn't settled.", "The undoped crystal's own electrons and holes change the coefficient by 10 μV/K or more up to 10¹⁸ per cm³ at 300 K, up to 10¹⁹ at 600 K and up to 10²⁰ at 900 K, and the second set's often at heavier doping and lower temperature too. Those values, of which some even have their sign reversed, hang on the gap, and on giving electrons and holes the same relaxation time."]}, "run_times": {"this_property": ["r²SCAN single point, 2 runs (12 atoms): 17 s (36 k-points) and 20 s (120 k-points) on 4 vCPUs (AMD EPYC).", "r²SCAN single point with band energies, 3 runs (12 atoms, 80 k-points): from 12 s (bands at 45 k-points) to 18 s (bands at 127 k-points) on 16 vCPUs (AMD EPYC), summing to 45 s.", "r²SCAN+SOC single point with band energies, 12 runs (12 atoms, 81 k-points): from 23 s (bands at 4 k-points) to 84 s (bands at 66 k-points) on 16 vCPUs (Intel Xeon), summing to 12 min.", "Gaussian-process model of a hybrid's correction to the bands, 4 runs: 1 to 2 s each on 4 vCPUs (AMD EPYC), summing to 5 s.", "HSE06+SOC single point with band energies, 7 runs (12 atoms, 24 k-points, bands at 6 k-points, light settings): 54 s to 2.6 min each on 32 vCPUs, summing to 15 min.", "r²SCAN+SOC single point with band energies, 9 runs (12 atoms, 81 k-points): from 60 s to 97 s (both of those: bands at 76 k-points) on 16 vCPUs (Intel Xeon), summing to 12 min.", "BoltzTraP2, band interpolation and Boltzmann transport, 3 runs (12 atoms, 9 bands): from 12 s to 18 s (both of those: 1,192 irreducible k-points) on 4 vCPUs (AMD EPYC), summing to 45 s.", "BoltzTraP2, band interpolation and search for valleys (12 atoms, 9 bands, 515 irreducible k-points): 7 s on 4 vCPUs (AMD EPYC).", "Together these used 14 vCPU-hours."]}}